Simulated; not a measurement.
{"property": "hyperfine couplings of a paramagnetic defect, as ESR and ENDOR would see them", "host": "monoclinic ZrO₂", "formula": "ZrO2", "defect": "Ge on a site of Zr next to a vacancy of O", "symbol": "Ge_Zr–v_O", "charge": 1, "spin_S": "1/2", "lies_on": "site 2 of O's 2 kinds (3 Zr at a mean 2.09 Å in the crystal)", "method": "Every coupling is calculated by DFT, and not measured, in the plane-wave PAW program VASP 6.6.1 (a patched build), with the tensors as in Szász, Hornos, Marsman and Gali (Phys. Rev. B 88, 075202). Each is under its method's name: the screened hybrid HSE06; DD-PBE0, an unscreened hybrid with a share of 1/ε∞ = 0.206 of exact exchange (with ε∞ from r²SCAN in our DFT code); the meta-GGA r²SCAN; or the GGA PBEsol. With less exact exchange a trapped carrier tends to spread further. The cell has 144 sites, on r²SCAN's lattice from our DFT code, with the Γ point alone, a cutoff of 400 eV and the PAW files Ge_d_GW, O and Zr_sv_GW. The starting structure and the spin came from an earlier search over sites, shapes and spins, in r²SCAN and HSE06 in our DFT code. HSE06 relaxed it at that spin, aiming at forces under 0.05 eV/Å. Each method was then made self-consistent at that one structure and spin, from HSE06's orbitals. The contact term includes VASP's perturbative term for the core's polarisation at O, which VASP finds with a GGA's potential in every method. It leaves out the frozen core's polarisation at Ge and Zr. The calculation is scalar-relativistic, with no spin–orbit coupling, and so has no g shift and no orbital term. It has no vibrations either. Nuclear spins, moments and abundances are from EasySpin's table, after Stone (IAEA INDC(NDS)-0658 and 0650).", "lab_check": "For nuclei other than transition-metal guests' own, the method passed its check against 73 measured couplings of 45 centres: HSE06's median error in a coupling's size was 7%, with 65 within 30%. DD-PBE0's was 7%, r²SCAN's 10% and PBEsol's 19%. HSE06's median error in 16 measured quadrupole couplings' sizes was 8%, and 58 of 71 centres had the point group of their source's model. Signs weren't checked, and many of the measured values were read from abstracts or from others' tables. Another 8 measured centres have no finished calculation.", "known_error": "In tests in HSE06 on a few centres, the largest coupling of the atom with the most spin changed by up to 7% in a cell twice as large (5 centres, in SiC, AlN, Si₃N₄ and HfO₂), by up to 3% with a higher cutoff and finer grids (9 centres), and by under 1% when relaxed further (10). In the first two of those tests, weaker couplings changed by up to 11% and 6%. All of those were at the Γ point. For five more centres in smaller cells of InGaZnO₄, In₂O₃ and ZnO, three of them at a mean-value point, the higher cutoff and finer grids changed none by over 4%. In narrower gaps the spin reaches further, and the errors are larger: for Se⁺ in Si, in PBEsol, 512 sites on a mesh changed the nearest Si's coupling by about 20%, and a weaker one by over a factor of two. Each PAW file was tested on a few small radicals or free ions, against all-electron X2C in PySCF in the same functional, with the coupling's operator by our own code. Each isotope below has VASP's error in a for the worst test with s-like spin, and for the worst with pure p or d spin, whose a comes from polarisation alone, where there was such a test. Those errors are percentages of the all-electron HSE06 value, and a positive one lies on the side away from zero. With p or d spin, much of r²SCAN's and PBEsol's difference from HSE06 in a is this error in the core's treatment, so b and the atoms' spins compare the functionals more fairly. The field gradients weren't tested in that way. Quadrupole couplings of B, Zn, Ga, Ge and In may be somewhat off. Searching 61 defects again, with three times the random moves, found a lower state at 7 of their 183 stable charges (4%).", "definitions": "Couplings are for H = S·A·I, with the state's whole spin S, and include the sign of the isotope's magnetic moment. The isotropic part a is the contact term. The axial part b is half of the dipolar principal value of largest size, so an axial tensor has a + 2b along its axis and a − b across it. At g = 2, 28.0 MHz splits a line by 1 mT. Vzz is the electric field gradient's principal value of largest size, and η is |Vxx − Vyy|/|Vzz|. In the methods other than HSE06, b and Vzz are from the principal values whose axes lie nearest to HSE06's. An atom's spin is the net spin, in electrons, of all the space that is nearer to it than to any other atom, so a vacancy's is shared among its neighbours. The parts by angular momentum are those within its PAW sphere, which misses much of a diffuse orbital and can take in some of a neighbour's. Places are in Å from the defect's middle. They and the axes are in the Cartesian frame of the primitive cell below. A small v is a vacancy.", "notes": ["In the search this charge was never the lowest, at any Fermi level in the gap, so it would be seen only out of equilibrium, as after light or irradiation.", "A small a of Zr is rough, and wasn't used in finding the point group. The couplings were calculated with VASP's fine grid doubled. "], "structure_in_HSE06": {"in_words": "One Ge lies 0.44 Å from a 7-fold site of Zr, with 4 O at 1.82 to 2.09 Å. A 3-fold site of O is empty, 2.39 Å from the Ge.", "atoms_as_element_x_y_z_spin": ["Ge 0.56 0.94 -0.48 0.48", "O -1.07 1.74 -0.57 0.07", "O 1.65 2.10 -1.47 0.02", "O -0.14 -0.09 -1.99 0.11", "O 1.31 2.05 1.12 0.10", "Zr -2.48 -2.13 0.16 0.01", "Zr 0.28 -1.66 2.54 0.00", "O -1.48 -2.61 1.95 0.00", "O 2.30 -0.58 -1.30 0.05", "O 1.72 -0.62 1.54 0.07", "O -1.08 -3.41 -0.57 0.00", "O -0.97 -0.11 3.06 0.01", "O -2.94 -0.57 -1.19 0.00", "O 1.26 -3.16 1.19 0.00", "O -3.37 -0.50 1.41 0.00"]}, "spin_on_all_atoms_by_element": {"HSE06": {"Ge": 0.48, "O": 0.48, "Zr": 0.04}, "DD-PBE0": {"Ge": 0.47, "O": 0.49, "Zr": 0.04}, "r²SCAN": {"Ge": 0.46, "O": 0.49, "Zr": 0.05}, "PBEsol": {"Ge": 0.41, "O": 0.51, "Zr": 0.07}}, "isotopes": {"⁷³Ge": {"I": "9/2", "γ/2π_MHz/T": -1.49, "Q_barn": -0.19, "natural_abundance_percent": 7.73, "tests_on_radicals": {"with s-like spin": {"all_electron_a_in_HSE06_MHz": -209, "VASP's_error_percent": {"HSE06": -3, "r²SCAN": -4, "PBEsol": 0}}, "with pure p spin": {"all_electron_a_in_HSE06_MHz": -60.2, "VASP's_error_percent": {"HSE06": -12, "r²SCAN": -18, "PBEsol": 1}}, "VASP's_error_in_b_in_HSE06_percent": -1}}, "¹⁷O": {"I": "5/2", "γ/2π_MHz/T": -5.774, "Q_barn": -0.0256, "natural_abundance_percent": 0.038, "tests_on_radicals": {"with s-like spin": {"all_electron_a_in_HSE06_MHz": -275, "VASP's_error_percent": {"HSE06": 3, "r²SCAN": 15, "PBEsol": 6}}, "with pure p spin": {"all_electron_a_in_HSE06_MHz": -58.8, "VASP's_error_percent": {"HSE06": 5, "r²SCAN": 69, "PBEsol": 19}}, "VASP's_error_in_b_in_HSE06_percent": 2}}, "⁹¹Zr": {"I": "5/2", "γ/2π_MHz/T": -3.975, "Q_barn": -0.176, "natural_abundance_percent": 11.22, "tests_on_radicals": {"with pure d spin": {"all_electron_a_in_HSE06_MHz": 241, "VASP's_error_percent": {"HSE06": 16, "r²SCAN": 58}}, "with s-like spin": {"all_electron_a_in_HSE06_MHz": -255, "VASP's_error_percent": {"HSE06": -12, "r²SCAN": -9, "PBEsol": -10}}, "VASP's_error_in_b_in_HSE06_percent": 0}}}, "about_the_shells": "No symmetry was imposed on the runs. The approximate point group has those of the crystal's operations that keep the nearby atoms within 0.07 Å (0.2 Å in a flexible network, if its bonds match), and the main spins and their couplings within 15%, in HSE06 or on a mesh if one was run. Spins and tensors are averaged over it, since the supercell and its k-point often have less symmetry than the defect. Where they split like nuclei by more than that, the group found is too low. A shell is the nuclei of one element that lie about as far from the defect's middle and whose principal values match within about 5% of the largest, by symmetry or by chance. Its values are their mean, and its place, neighbours and axis are those of one of them. Only the defect's own atoms, those with the most spin and the most strongly coupled are given, and none that lies nearly as close to the defect's image in the next cell. The values are for one frozen structure, whose spin can be gathered on fewer atoms than ESR finds. A real centre that hops or tunnels between like distortions shows their average, and one on another of the host's sites may differ.", "approximate_point_group": "C1", "shells": [{"nucleus": "⁷³Ge", "count": 1, "role": "the defect's own and the one with the most spin in HSE06", "place_Å": "0.56 0.94 -0.48", "neighbours": "4 O at 1.82 to 2.09 Å", "spin_on_each_atom": {"HSE06": 0.476, "DD-PBE0": 0.466, "r²SCAN": 0.461, "PBEsol": 0.415}, "spin_in_its_sphere_in_HSE06": {"s": 0.248, "p": 0.121, "d": 0.004}, "isotropic_a_MHz": {"HSE06": -891, "DD-PBE0": -878, "r²SCAN": -850, "PBEsol": -796}, "axial_b_MHz": {"HSE06": -14.2, "DD-PBE0": -13.8, "r²SCAN": -13.8, "PBEsol": -11.4}, "principal_values_in_HSE06_MHz": [-919, -878, -876], "axis_of_b_in_HSE06": "-0.18 0.76 -0.62", "quadrupole_coupling_eQVzz/h_MHz": {"HSE06": 26.6, "DD-PBE0": 25.4, "r²SCAN": 26.6, "PBEsol": 19.8}, "η_in_HSE06": 0.7}, {"nucleus": "¹⁷O", "count": 1, "place_Å": "1.31 2.05 1.12", "from_the_nearest_atom_with_the_most_spin_Å": 2.09, "neighbours": "1 Ge at 2.09 Å and 3 Zr at 2.15 to 2.29 Å", "spin_on_each_atom": {"HSE06": 0.102, "DD-PBE0": 0.103, "r²SCAN": 0.102, "PBEsol": 0.102}, "spin_in_its_sphere_in_HSE06": {"s": 0.009, "p": 0.079}, "isotropic_a_MHz": {"HSE06": -76.2, "DD-PBE0": -74.3, "r²SCAN": -77.2, "PBEsol": -64.2}, "core's_part_of_a_in_HSE06_MHz": 12.3, "axial_b_MHz": {"HSE06": -15.7, "DD-PBE0": -15.8, "r²SCAN": -15.8, "PBEsol": -14.7}, "principal_values_in_HSE06_MHz": [-108, -60.7, -60.3], "axis_of_b_in_HSE06": "0.39 0.69 0.61", "quadrupole_coupling_eQVzz/h_MHz": {"HSE06": -2.77, "DD-PBE0": -2.77, "r²SCAN": -2.77, "PBEsol": -2.77}, "η_in_HSE06": 0.36}, {"nucleus": "¹⁷O", "count": 1, "place_Å": "-0.14 -0.09 -1.99", "from_the_nearest_atom_with_the_most_spin_Å": 1.96, "neighbours": "1 Ge at 1.96 Å and 2 Zr at 2.09 to 2.11 Å", "spin_on_each_atom": {"HSE06": 0.113, "DD-PBE0": 0.114, "r²SCAN": 0.114, "PBEsol": 0.113}, "spin_in_its_sphere_in_HSE06": {"s": 0.007, "p": 0.087}, "isotropic_a_MHz": {"HSE06": -58.2, "DD-PBE0": -56.7, "r²SCAN": -61.3, "PBEsol": -48.6}, "core's_part_of_a_in_HSE06_MHz": 14.2, "axial_b_MHz": {"HSE06": -17.5, "DD-PBE0": -17.6, "r²SCAN": -17.6, "PBEsol": -16.5}, "principal_values_in_HSE06_MHz": [-93.3, -40.7, -40.6], "axis_of_b_in_HSE06": "0.31 0.13 0.94", "quadrupole_coupling_eQVzz/h_MHz": {"HSE06": -2.89, "DD-PBE0": -2.88, "r²SCAN": -2.82, "PBEsol": -2.81}, "η_in_HSE06": 0.34}, {"nucleus": "¹⁷O", "count": 1, "place_Å": "-1.07 1.74 -0.57", "from_the_nearest_atom_with_the_most_spin_Å": 1.82, "neighbours": "1 Ge at 1.82 Å and 2 Zr at 2.07 to 2.18 Å", "spin_on_each_atom": {"HSE06": 0.074, "DD-PBE0": 0.075, "r²SCAN": 0.074, "PBEsol": 0.076}, "spin_in_its_sphere_in_HSE06": {"s": 0.005, "p": 0.057}, "isotropic_a_MHz": {"HSE06": -43.2, "DD-PBE0": -42.5, "r²SCAN": -44.1, "PBEsol": -38.2}, "core's_part_of_a_in_HSE06_MHz": 9.18, "axial_b_MHz": {"HSE06": -12.1, "DD-PBE0": -12.1, "r²SCAN": -12.2, "PBEsol": -11.6}, "principal_values_in_HSE06_MHz": [-67.3, -31.3, -31.0], "axis_of_b_in_HSE06": "0.69 -0.54 0.48", "quadrupole_coupling_eQVzz/h_MHz": {"HSE06": -3.88, "DD-PBE0": -3.84, "r²SCAN": -3.69, "PBEsol": -3.6}, "η_in_HSE06": 0.16}, {"nucleus": "¹⁷O", "count": 1, "place_Å": "1.72 -0.62 1.54", "from_the_nearest_atom_with_the_most_spin_Å": 2.81, "neighbours": "3 Zr at 2.04 to 2.21 Å", "spin_on_each_atom": {"HSE06": 0.066, "DD-PBE0": 0.066, "r²SCAN": 0.067, "PBEsol": 0.067}, "spin_in_its_sphere_in_HSE06": {"s": 0.004, "p": 0.039}, "isotropic_a_MHz": {"HSE06": -32.2, "DD-PBE0": -31.2, "r²SCAN": -35.5, "PBEsol": -25.9}, "core's_part_of_a_in_HSE06_MHz": 6.17, "axial_b_MHz": {"HSE06": -7.96, "DD-PBE0": -7.99, "r²SCAN": -8.49, "PBEsol": -7.77}, "principal_values_in_HSE06_MHz": [-48.1, -24.3, -24.2], "axis_of_b_in_HSE06": "0.56 -0.33 0.76", "quadrupole_coupling_eQVzz/h_MHz": {"HSE06": 1.3, "DD-PBE0": 1.26, "r²SCAN": 1.2, "PBEsol": 1.04}, "η_in_HSE06": 0.19}, {"nucleus": "¹⁷O", "count": 1, "place_Å": "2.30 -0.58 -1.30", "from_the_nearest_atom_with_the_most_spin_Å": 2.45, "neighbours": "3 Zr at 2.10 to 2.20 Å", "spin_on_each_atom": {"HSE06": 0.046, "DD-PBE0": 0.046, "r²SCAN": 0.046, "PBEsol": 0.047}, "spin_in_its_sphere_in_HSE06": {"s": 0.003, "p": 0.03}, "isotropic_a_MHz": {"HSE06": -23.5, "DD-PBE0": -22.7, "r²SCAN": -25.1, "PBEsol": -18.1}, "core's_part_of_a_in_HSE06_MHz": 4.81, "axial_b_MHz": {"HSE06": -6.33, "DD-PBE0": -6.36, "r²SCAN": -6.39, "PBEsol": -6.01}, "principal_values_in_HSE06_MHz": [-36.2, -17.2, -17.1], "axis_of_b_in_HSE06": "-0.57 0.53 0.62", "quadrupole_coupling_eQVzz/h_MHz": {"HSE06": 0.27, "DD-PBE0": 0.27, "r²SCAN": 0.3, "PBEsol": 0.33}, "η_in_HSE06": 0.95}, {"nucleus": "¹⁷O", "count": 1, "place_Å": "1.65 2.10 -1.47", "from_the_nearest_atom_with_the_most_spin_Å": 1.87, "neighbours": "1 Ge at 1.87 Å and 3 Zr at 2.19 to 2.34 Å", "spin_on_each_atom": {"HSE06": 0.024, "DD-PBE0": 0.024, "r²SCAN": 0.022, "PBEsol": 0.026}, "spin_in_its_sphere_in_HSE06": {"s": 0.001, "p": 0.018}, "isotropic_a_MHz": {"HSE06": -11.9, "DD-PBE0": -12.0, "r²SCAN": -10.5, "PBEsol": -12.4}, "core's_part_of_a_in_HSE06_MHz": 2.91, "axial_b_MHz": {"HSE06": -4.22, "DD-PBE0": -4.27, "r²SCAN": -3.98, "PBEsol": -4.12}, "principal_values_in_HSE06_MHz": [-20.3, -7.72, -7.63], "axis_of_b_in_HSE06": "0.42 0.78 -0.46", "quadrupole_coupling_eQVzz/h_MHz": {"HSE06": -4.08, "DD-PBE0": -4.05, "r²SCAN": -4.02, "PBEsol": -3.85}, "η_in_HSE06": 0.23}, {"nucleus": "⁹¹Zr", "count": 1, "place_Å": "-2.30 3.22 0.22", "from_the_nearest_atom_with_the_most_spin_Å": 3.72, "neighbours": "7 O at 2.06 to 2.28 Å", "spin_on_each_atom": {"HSE06": 0.004, "DD-PBE0": 0.005, "r²SCAN": 0.005, "PBEsol": 0.006}, "spin_in_its_sphere_in_HSE06": {"s": 0.001, "d": 0.003}, "isotropic_a_MHz": {"HSE06": -4.3, "DD-PBE0": -4.38, "r²SCAN": -4.0, "PBEsol": -5.01}, "axial_b_MHz": {"HSE06": -0.69, "DD-PBE0": -0.71, "r²SCAN": -0.71, "PBEsol": -0.8}, "principal_values_in_HSE06_MHz": [-5.69, -3.72, -3.5], "axis_of_b_in_HSE06": "-0.53 0.48 0.70", "quadrupole_coupling_eQVzz/h_MHz": {"HSE06": -20.8, "DD-PBE0": -20.8, "r²SCAN": -20.6, "PBEsol": -20.5}, "η_in_HSE06": 0.3}], "agreement_between_methods": {"about": "Each is against HSE06. The overlap is 1 − Σ|s − s′|/Σ(|s| + |s′|) over all atoms, and is 1 where their spins are the same. The counts and the mean are over the shells above that have a principal value of 5 MHz or more in HSE06, and the mean is of the changes' sizes, in the principal value whose axis lies nearest to that of HSE06's largest. DD-PBE0 has nearly HSE06's share of exact exchange in this host, so their agreement is little test.", "DD-PBE0": {"overlap_of_the_atoms'_spins": 0.99, "shells_with_the_same_sign_of_a": "8 of 8", "same_strongest_shell": true, "mean_change_in_the_largest_principal_value_percent": 2}, "r²SCAN": {"overlap_of_the_atoms'_spins": 0.98, "shells_with_the_same_sign_of_a": "8 of 8", "same_strongest_shell": true, "mean_change_in_the_largest_principal_value_percent": 5}, "PBEsol": {"overlap_of_the_atoms'_spins": 0.94, "shells_with_the_same_sign_of_a": "8 of 8", "same_strongest_shell": true, "mean_change_in_the_largest_principal_value_percent": 12}}, "host_crystal": {"space_group": "P2_1/c", "primitive_cell_Å": ["5.1534 0.0000 -0.0098", "0.0000 5.2249 0.0000", "-0.8617 0.0000 5.2606"], "supercell_matrix": [[-1, -2, -1], [1, -2, 1], [-2, 1, 1]], "nearest_image_Å": 12.5}, "run_times": ["a rough start in PBEsol or PBEsol+U, an HSE06 relaxation, and the couplings in HSE06 and then in the three other methods, in VASP (143 atoms): 8,611 s on 16 vCPUs (AMD EPYC)."]}